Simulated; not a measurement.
{"formula": "Li2AgHgF6", "space_group": "P1", "property": "band gap", "method": {"name": "HSE06, without phonons or spin–orbit coupling, but for the values that name the coupling", "program": "dft", "known_error": "We have no test on such magnets, and in our tests on 44 magnetic insulators of 3d metals HSE06 missed the measured gap by 0.7 eV on average."}, "notes": ["Whether the gap is direct is judged in the zone of the magnetic cell, which is twice as large as the crystal's primitive cell and folds its bands.", "That is with the moments along c, and is only an estimate, since a magnet's band edges may be other states in the two methods.", "The remaining notes are on the crystal's structure and ground state.", "r²SCAN can choose the wrong magnetic order, or give one to a crystal that really has none."], "structure": {"cell": {"a": 5.391, "b": 5.414, "c": 5.62, "alpha": 90.45, "beta": 115.27, "gamma": 117.75}, "sites": [["Li", "1a", 0, 0, 0], ["Li", "1a", 0.0146, 0.4403, 0.4978], ["Ag", "1a", 0.5508, 0.7402, 0.3304], ["Hg", "1a", 0.5427, 0.2395, 0.8253], ["F", "1a", 0.002, 0.29, 0.1845], ["F", "1a", 0.0563, 0.1834, 0.7134], ["F", "1a", 0.371, 0.9834, 0.1146], ["F", "1a", 0.4016, 0.7967, 0.6102], ["F", "1a", 0.747, 0.5166, 0.5777], ["F", "1a", 0.7499, 0.685, 0.1001]], "relaxed_in": "r²SCAN", "starting_structure": "a calculated one from the Alexandria database"}, "values": {"band_gap_eV": 2.84, "gap_type": "indirect", "least_direct_gap_eV": 2.92, "band_gap_with_spin_orbit_eV": 2.8, "sizes_of_the_largest_moments_within_atomic_spheres_μB": {"Ag": 0.62}}, "ground_state": {"method": "r²SCAN", "program": "dft", "energy_above_hull_meV_per_atom": 58, "band_gap_eV": 1.15, "band_gap_with_spin_orbit_eV": 1.11, "magnetic_order": "antiferromagnetic"}, "notes_on_the_results": {"notes": ["The gap with spin–orbit coupling is HSE06's, less the 0.04 eV that the coupling takes from the gap in r²SCAN on this structure."]}, "run_times": {"this_property": ["HSE06 single point with band energies (20 atoms, 36 k-points, bands at 6 k-points, spin-polarised): 81 s on 16 vCPUs (Intel Xeon)."]}}